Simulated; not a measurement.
{"formula": "Cs3Ac2NpSe6", "space_group": "C2/m", "property": "altermagnetism and spin splitting", "method": {"name": "r²SCAN+rVV10", "program": "dft", "known_error": "Its classing of a given order agreed with a second analysis for all 137 antiferromagnets in our tests, so it is as sure as the calculated order and structure."}, "notes": ["These values belong to the calculated collinear order, which may well not be the real one, and another order would have others.", "The values leave out spin–orbit coupling.", "The remaining notes are on the crystal's structure and ground state.", "A partly filled 5f shell has several states in r²SCAN, and a calculation can end in one that is up to 0.1 eV per atom above the lowest, with another gap and another ranking of the magnetic orders.", "The moments on neptunium are the spins alone, without the orbital moment, which opposes the spin and is usually as large or larger. The real moments on neptunium, and their order, may be quite different, or they may vanish.", "r²SCAN puts the filled 5f levels of neptunium too high and the empty ones too low, so the real gap may be much wider than r²SCAN's.", "With spin–orbit coupling a gap in r²SCAN+rVV10 is usually too narrow, so it needn't be nearer the real one than the gap without.", "r²SCAN+rVV10 can choose the wrong magnetic order, or give one to a crystal that really has none."], "caution": "The crystal's structure or ground state is in some doubt; see the notes after the results.", "structure": {"cell": {"a": 7.821, "b": 13.545, "c": 8.738, "beta": 107.34}, "sites": [["Cs", "2a", 0, 0, 0], ["Cs", "4g", 0, 0.3309, 0], ["Ac", "4h", 0, 0.1663, 0.5], ["Np", "2d", 0, 0.5, 0.5], ["Se", "4i", 0.2448, 0, 0.6969], ["Se", "8j", 0.2257, 0.3397, 0.6955]], "relaxed_in": "r²SCAN+rVV10", "starting_structure": "a calculated one from the Alexandria database"}, "values": {"is_altermagnet": false, "largest_spin_moment_within_a_sphere_μB": 3.77}, "ground_state": {"method": "r²SCAN+rVV10", "program": "dft", "energy_above_hull_meV_per_atom": 6, "magnetic_order": "antiferromagnetic"}, "notes_on_the_results": {"notes": ["In the calculated order, spins are opposed in 2/3 of the Np–Np pairs at 7.82 Å and in none at 8.74 Å. The real crystal's pattern can be another.", "It isn't an altermagnet, since a translation takes one spin's atoms to the other's, which makes the two spins' bands the same at every k-point. None of the orders that were searched is one.", "The remaining notes are on the crystal's structure and ground state.", "The ground state's band edges weren't searched for again with spin–orbit coupling, so its gap with that may be too wide."]}}